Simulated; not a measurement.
{"formula": "Bi2CuScS5", "space_group": "Cmc2_1", "property": "elastic stiffness", "method": {"name": "r²SCAN, from the stresses under strains of about 1% with the atoms relaxed, at 0 K", "program": "dft", "known_error": "In our tests of r²SCAN on semiconductors and insulators without moments, the bulk modulus was typically 6% from the measured one (167 crystals), and the shear modulus 4%, mostly too high (57)."}, "notes": ["The constants are the independent ones, in Voigt's notation, with x along a and y in the plane of a and b.", "The first three moduli are a polycrystal's, as Hill's means of Reuss's and Voigt's bounds, and they give the sound speeds and the Debye temperature. The hydrostatic bulk modulus is a single crystal's, in the limit of zero pressure. The minimum conductivity is Cahill's estimate of what vibrations alone would carry in the same solid fully disordered, at high temperature, and isn't the crystal's.", "An elastically stable crystal can still have unstable vibrations.", "The values leave out spin–orbit coupling.", "The remaining notes are on the crystal's structure and ground state.", "r²SCAN puts Cu's and Ag's filled d levels too high, so such a compound's gap is typically 0.6 to 1.1 eV too narrow, and can close.", "With spin–orbit coupling a gap in r²SCAN is usually too narrow, so it needn't be nearer the real one than the gap without."], "caution": "Some of these results are doubtful; see the notes after them.", "values": {"bulk_modulus_GPa": 26.4, "shear_modulus_GPa": 20.8, "young_modulus_GPa": 49.4, "poisson_ratio": 0.19, "elastically_stable": true, "elastic_constants_GPa": {"C11": 113, "C12": 10.9, "C13": 22.1, "C22": 24.2, "C23": 13.1, "C33": 55.8, "C44": 26.6, "C55": 24.8, "C66": 15.3}, "density_g_per_cm3": 5.52, "hydrostatic_bulk_modulus_GPa": 21.2, "bulk_modulus_bounds_GPa": [21.2, 31.6], "shear_modulus_bounds_GPa": [18.5, 23.1], "universal_anisotropy_index": 1.8, "bulk_over_shear_modulus": 1.27, "young_moduli_along_x_y_z_GPa": [102, 20.8, 46.3], "linear_compressibilities_along_x_y_z_per_TPa": [3.88, 35.2, 8.13], "longitudinal_sound_speed_km_per_s": 3.13, "transverse_sound_speed_km_per_s": 1.94, "mean_sound_speed_km_per_s": 2.14, "debye_temperature_K": 224, "minimum_lattice_thermal_conductivity_W_per_m_K": 0.48}, "structure": {"cell": {"a": 3.858, "b": 18.015, "c": 11.898}, "sites": [["Bi", "4a", 0, 0.092, 0], ["Bi", "4a", 0, 0.1474, 0.4049], ["Cu", "4a", 0, 0.4264, 0.1854], ["Sc", "4a", 0, 0.1989, 0.7363], ["S", "4a", 0, 0.0593, 0.7858], ["S", "4a", 0, 0.2911, 0.389], ["S", "4a", 0, 0.3099, 0.0961], ["S", "4a", 0, 0.3462, 0.7497], ["S", "4a", 0, 0.4934, 0.0234]], "relaxed_in": "r²SCAN", "starting_structure": "a calculated one from the Alexandria database"}, "ground_state": {"method": "r²SCAN", "program": "dft", "energy_above_hull_meV_per_atom": 21, "magnetic_order": "none"}, "notes_on_the_results": {"notes": ["The crystal is so anisotropic that its polycrystal's bulk modulus, and what follows from that, is only a rough guide."]}, "run_times": {"this_property": ["r²SCAN relaxation in a fixed cell for the elastic constants, 7 runs (18 atoms, 81 k-points): from 31 s (3 steps) to 1.8 min (7 steps) on 16 vCPUs (Intel Xeon), summing to 8.7 min."]}}